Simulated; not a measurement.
{"formula": "Sr2Au7Sn", "space_group": "P-4m2", "property": "relaxed structure and formation energy", "method": {"name": "r²SCAN", "program": "dft", "known_error": "On alloys and other crystals with few anions or none in our tests, it missed measured formation enthalpies by 0.05 eV per atom and volumes by 1.5% on average. Its competing phases and elements may have used any of our builds. Put on one zero, their energies agreed within 0.13 meV per atom in nine of ten, but about one magnetic run in fifty ended in another state."}, "notes": ["A learned potential took the relaxation's first steps, and DFT finished it. No distortion of lower symmetry was looked for, except any that an order of spins or orbitals brings, so the crystal may be unstable against one.", "The values with spin–orbit coupling rest on a further run, with no atom moved. All the others leave it out.", "The hull is built from a list of measured and predicted phases of these elements, in the same method. Most of those were relaxed by a learned potential and then loosely by DFT, which in a few left the potential's cell as it was.", "In our tests the cohesive energies of 22 transition metals missed by 0.4 eV per atom on average, and a compound carries its elements' errors in proportion.", "The states at the Fermi level are averaged over about 0.1 eV.", "A label such as Au1 counts that element's sites, in the structure's order.", "The formation energy is relative to fcc Sr (ferromagnetic in r²SCAN, unlike the real metal; the moments lower that metal by about 8 meV per Sr atom), fcc Au and grey Sn.", "Our list of phases has no other structure of this formula, so none was compared.", "r²SCAN puts grey tin, the reference for Sn, about 0.1 eV per atom too far below white tin, the metal (against the real difference in Mehl et al., arXiv:2010.07168). So a metal's formation energy can be about 0.1 eV too high for each Sn atom, as our fit to measured intermetallics also finds, with a wide scatter. That changes its energy above the hull only where elemental Sn is a competing phase."], "values": {"formation_energy_eV_per_atom": -0.517, "energy_above_hull_meV_per_atom": 40, "cohesive_energy_eV_per_atom": 3.6, "band_gap_eV": 0.0, "states_at_fermi_level_per_eV_per_atom": 0.28, "unenhanced_sommerfeld_coefficient_mJ_per_K2_per_mol_of_atoms": 0.66, "density_g_per_cm3": 12.0, "volume_Å3_per_atom": 23.15, "magnetic_order": "none", "formation_energy_with_spin_orbit_eV_per_atom": -0.515, "band_gap_with_spin_orbit_eV": 0.0, "states_at_fermi_level_with_spin_orbit_per_eV_per_atom": 0.3, "dimensions_of_bonding": 3, "is_polar": false, "nearest_neighbours_Å": {"Au–Au": 2.66, "Au–Sn": 2.85, "Sr–Au": 3.25}, "neighbours": {"Sr": "12 Au (4 at 3.25, 4 at 3.35 and 4 at 3.69 Å)", "Au1 and Au2": "8 Au at 2.80 to 3.02 Å and 4 Sr at 3.69 Å [distorted cuboctahedron]", "Au3": "4 Au at 2.85 Å and 4 Sn at 3.02 Å", "Au4": "3 Au (1 at 2.66 and 2 at 2.85 Å), 2 Sn at 2.85 Å and 4 Sr at 3.35 Å", "Au5": "5 Au (1 at 2.66 and 4 at 2.80 Å) and 4 Sr at 3.25 Å", "Sn": "8 Au (4 at 2.85 and 4 at 3.02 Å)"}, "shortest_distances_of_other_pairs_Å": {"Sr–Sn": 3.97}, "lowest_mixture_of_other_formulas": [{"formula": "SrAu5", "space_group": "P6/mmm", "share_of_atoms": 0.467, "formation_energy_eV_per_atom": -0.482, "structure_is_from": "the Materials Project"}, {"formula": "Sr3Au8Sn3", "space_group": "Pnnm", "share_of_atoms": 0.467, "formation_energy_eV_per_atom": -0.597, "structure_is_from": "the Materials Project"}, {"formula": "SrAu2", "space_group": "Imma", "share_of_atoms": 0.067, "formation_energy_eV_per_atom": -0.793, "structure_is_from": "the Materials Project"}], "energy_above_that_mixture_meV_per_atom": 40}, "structure": {"cell": {"a": 4.266, "c": 12.723}, "sites": [["Sr", "2g", 0, 0.5, 0.237], ["Au", "1a", 0, 0, 0], ["Au", "1b", 0.5, 0.5, 0], ["Au", "1c", 0.5, 0.5, 0.5], ["Au", "2g", 0, 0.5, 0.6483], ["Au", "2g", 0, 0.5, 0.8575], ["Sn", "1d", 0, 0, 0.5]], "relaxed_in": "r²SCAN", "before_relaxation": {"source": "a calculated one from the Alexandria database", "space_group": "P-4m2", "cell": {"a": 4.257, "c": 13.098}, "sites": [["Sr", "2g", 0, 0.5, 0.2374], ["Au", "1a", 0, 0, 0], ["Au", "1b", 0.5, 0.5, 0], ["Au", "1c", 0.5, 0.5, 0.5], ["Au", "2g", 0, 0.5, 0.6499], ["Au", "2g", 0, 0.5, 0.8559], ["Sn", "1d", 0, 0, 0.5]]}}, "notes_on_the_results": {"notes": ["The relaxed crystal is itself among the listed phases, one from Alexandria.", "No lower state came from starting with parallel spins."]}, "run_times": {"relaxation_and_ground_state": ["The learned potential PET-MAD, first guess at the structure, which DFT may not use (10 atoms): 9 s on 4 vCPUs (AMD EPYC).", "r²SCAN single point, 5 runs (10 atoms): from 13 s (128 k-points, light settings) to 30 s (384 k-points) on 4 vCPUs (AMD EPYC), summing to 1.7 min.", "r²SCAN relaxation (10 atoms, 144 k-points, 4 steps): 27 s on 4 vCPUs (AMD EPYC).", "r²SCAN single point with band energies (10 atoms, 243 k-points, bands at 121 k-points): 18 s on 16 vCPUs (AMD EPYC).", "r²SCAN single point with density of states (10 atoms, 147 k-points, 1,176-point k-mesh for the density of states): 18 s on 16 vCPUs (AMD EPYC).", "r²SCAN+SOC single point with density of states (10 atoms, 147 k-points, 1,176-point k-mesh for the density of states): 51 s on 16 vCPUs (AMD EPYC).", "Together these used 33 vCPU-minutes."]}}